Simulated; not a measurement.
{"formula": "CsNpF5", "space_group": "C2/c", "property": "effective masses", "method": {"name": "r²SCAN without spin–orbit coupling or phonons, as the bare bands' conductivity masses, averaged over each edge's carriers at 300 K", "program": "The DFT code and BoltzTraP2 26.3.1"}, "notes": ["A carrier's mass is the harmonic mean over directions.", "The distance to the next band is the least at one k-point, among the states within 0.1 eV of the edge.", "The moments are held in their order, which a real crystal may have lost at 300 K. Another order, even of nearly the same energy, can halve or double a heavy mass.", "Values are capped at 50 mₑ. A heavier mass is only rough, and the interpolation's noise can make it far too light.", "In reality an actinide's 5f bands are much changed by spin–orbit coupling and by correlation, which are left out, so the figures for any edge that is made of them are only a rough guide.", "Coordinates of k are in the reciprocal axes of the conventional cell.", "The remaining notes are on the crystal's structure and ground state.", "A partly filled 5f shell has several states in r²SCAN, and a calculation can end in one that is up to 0.1 eV per atom above the lowest, with another gap and another ranking of the magnetic orders.", "The ground state's moments on neptunium are the spins alone, without the orbital moments that spin–orbit coupling brings. The real moments on neptunium, and their order, may be quite different, or they may vanish.", "r²SCAN puts the filled 5f levels of neptunium too high and the empty ones too low, so the real gap may be much wider than r²SCAN's, as it was by 1.5 to 2 eV in our tests of three dioxides.", "r²SCAN can choose the wrong magnetic order, or give one to a crystal that really has none."], "caution": "Some of these results are doubtful; see the notes after them.", "values": {"electron_mass_mₑ": "over 50", "electron_masses_by_direction_mₑ": {"along c": "over 50", "along b": "over 50", "normal to the bc plane": "over 50"}, "electron_density_of_states_mass_mₑ": 36, "effective_density_of_conduction_states_at_300_K_per_cm3": 5.4e+21, "conduction_bottom_at": "zone-boundary point k = (1, 0, 0)", "distance_to_the_next_conduction_band_of_its_spin_eV": 0.06, "hole_mass_mₑ": "over 50", "hole_masses_by_direction_mₑ": {"along b": "over 50", "at 3° from a": "over 50", "at 3° from the normal to the ab plane": "over 50"}, "hole_density_of_states_mass_mₑ": 34, "effective_density_of_valence_states_at_300_K_per_cm3": 4.9e+21, "valence_top_at": "zone-boundary point k = (0, 0, 0.5)", "distance_to_the_next_valence_band_of_its_spin_eV": 0.19}, "structure": {"cell": {"a": 11.011, "b": 8.293, "c": 9.119, "beta": 113.41}, "sites": [["Cs", "4e", 0, 0.4898, 0.25], ["Np", "4a", 0, 0, 0], ["F", "4e", 0, 0.0154, 0.25], ["F", "8f", 0.0033, 0.2582, 0.9919], ["F", "8f", 0.2088, 0.0048, 0.6008]], "relaxed_in": "r²SCAN", "starting_structure": "a calculated one from the Alexandria database"}, "ground_state": {"method": "r²SCAN", "program": "dft", "energy_above_hull_meV_per_atom": 66, "magnetic_order": "antiferromagnetic"}, "notes_on_the_results": {"notes": ["The conduction band comes within 0.02 eV of its bottom at Γ too.", "Electrons, whose edge lies at the zone-boundary point k = (1, 0, 0): 5900 mₑ along c, 33000 along b and 83000 normal to the bc plane, with a harmonic mean of 14000. Their band comes within 0.02 eV of that edge at Γ, where the gap counts as direct. Their density-of-states mass, with all bands and valleys, is 36.1 mₑ. At the edge's own wavevector, the next band of its spin lies 0.06 eV higher. Among the states within 0.1 eV of the edge, that vertical distance is no smaller.", "The valence band comes within 0.02 eV of its top at Γ too.", "Holes, whose edge lies at the zone-boundary point k = (0, 0, 0.5): 5700 mₑ along b, 36000 at 3° from a and over 100000 at 3° from the normal to the ab plane, with a harmonic mean of 14000. Their band comes within 0.02 eV of that edge at Γ, where the gap counts as direct. Their density-of-states mass, with all bands and valleys, is 33.7 mₑ. At the edge's own wavevector, the next band of its spin lies 0.19 eV lower. Among the states within 0.1 eV of the edge, that vertical distance is no smaller.", "The gap of these bands, 1.94 eV, is well under HSE06's, 4.11, so their edges may be other states than the real ones, or have other shapes.", "The remaining notes are on the crystal's structure and ground state.", "The crystal lies 66 meV per atom above another structure of this formula, one built by analogy with a form of CsThF₅, in space group C2/c too but with its atoms arranged differently."], "on_the_method": {"known_error": "We have no test on magnets or on bands as narrow as its electrons' and holes', whose masses depend strongly on the functional, and whose real carriers often hop as small polarons."}}, "run_times": {"this_property": ["r²SCAN single point with band energies, 5 runs (14 atoms, 128 k-points, spin-polarised): from 1.7 min (bands at 73 k-points) to 3.0 min (bands at 320 k-points) on 16 vCPUs (Intel Xeon), summing to 11 min.", "BoltzTraP2, band interpolation and Boltzmann transport (14 atoms, 16 bands, 73 irreducible k-points): 4 s on 4 vCPUs (AMD EPYC).", "Together these used 3.0 vCPU-hours."]}}